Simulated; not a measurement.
{"formula": "Rb2KTl3Cl6", "space_group": "C2/m", "property": "lattice thermal conductivity", "of": {"temperature_K": 300}, "method": {"name": "the phonons' Boltzmann equation with three-phonon, four-phonon and isotope scattering, and wave-like tunnelling between branches, on forces from r²SCAN+rVV10", "program": "The DFT code, phono3py 4.13 and FourPhonon 1.3, with our own scripts for the force constants", "known_error": "In our tests near 300 K, some in PBEsol, crystals that were too anharmonic for this method or had imaginary modes came out at 0.3 to 4 times the measured value."}, "notes": ["Rb and K are ordered here on sites with like surroundings, over which a real sample may mix them at random. The conductivity is the ordered model's. Scattering by disorder is left out, so the disordered alloy's may be several times lower, above all where it mixes unlike masses.", "An element's sites are numbered in the order in which the structure lists them.", "Wavevectors q are in the reciprocal axes of the conventional cell.", "The vibrations are calculated without spin–orbit coupling, which can shift them with such heavy atoms.", "The remaining notes are on the crystal's structure and ground state.", "Without spin–orbit coupling, the gap in r²SCAN+rVV10 of a halide of Tl or Pb is typically about 10% too narrow.", "With spin–orbit coupling a gap in r²SCAN+rVV10 is usually too narrow, so it needn't be nearer the real one than the gap without."], "caution": "Some of these results are doubtful; see the notes after them.", "structure": {"cell": {"a": 19.738, "b": 4.522, "c": 9.077, "beta": 103.21}, "sites": [["Rb", "4i", 0.3343, 0, 0.6703], ["K", "2a", 0, 0, 0], ["Tl", "2c", 0, 0, 0.5], ["Tl", "4i", 0.3329, 0, 0.166], ["Cl", "4i", 0.1613, 0, 0.0751], ["Cl", "4i", 0.1654, 0, 0.583], ["Cl", "4i", 0.497, 0, 0.2415]], "relaxed_in": "r²SCAN+rVV10", "starting_structure": "a calculated one from the Alexandria database"}, "values": {"conductivity_W_per_m_K": null}, "ground_state": {"method": "r²SCAN+rVV10", "program": "dft", "energy_above_hull_meV_per_atom": 25, "magnetic_order": "none"}, "notes_on_the_results": {"notes": ["The conductivity isn't settled, since in displacements as large as thermal motion's at 300 K the cubic forces are 36.6% of the harmonic ones, and we trust force constants of the lattice at rest only up to 30%. The fitted force constants give no imaginary phonon.", "Its phonons' widths are on average 12.4% of their frequencies, where we trust this perturbation theory only up to 8%. The solution itself came to 0.76 W/(m K), as a mean over directions. That and the figures below may be far off, and count as no values. In our tests, crystals that were too anharmonic mostly came out at 0.4 to 0.9 times their measured conductivities, but CuI at 4 times. The force constants were fitted to the forces in 118 randomly displaced supercells, with Born charges found by perturbation theory with r²SCAN.", "By direction, the solution came to 0.74 W/(m K) along a, 0.76 along b and 0.75 along c, and its principal values are 0.71, 0.76 and 0.80. The lowest lies 35° from a.", "The heat capacity is 1.24 MJ/(m³ K). In displacements as large as classical thermal motion's, the cubic forces are 37% of the harmonic ones. The strongest bonds set that figure, which says little of a loosely held atom. Over all the modes, most of which carry little heat, the phonons' widths are on average 12.4% of their frequencies. Four-phonon collisions make 17% of the scattering of those that carry the heat.", "Half of the heat is carried by phonons below 22 cm⁻¹, and nine tenths below 64, in a spectrum that reaches 188. Half is carried by free paths of over 8.2 nm, in modes that hold 2.0% of the heat capacity. Half is carried by phonons that are faster than 1.4 km/s, and half by those that live longer than 5.7 ps. These medians follow whichever modes still carry the heat, so more scattering can raise them.", "By frequency, in steps of 20 cm⁻¹ from zero, the shares of the heat are 44, 39, 6, 4, 2 and 3%, with 3% above 120. By branch, counted from the lowest at each wavevector, the first 6 carry 31, 24, 11, 6, 4 and 2%, and the other 30 together 21%.", "These are the 8 modes with the largest shares of the heat on this mesh of 630 wavevectors, each with its number of equivalent wavevectors, its frequency, speed and lifetime, and their joint share: branch 2 at q = (0, 1/15, 1/7), ×4, 7 cm⁻¹, 2.1 km/s, 29 ps, 2.6%; branch 1 at q = (0, 0, 1/7), ×2, 6 cm⁻¹, 2.2 km/s, 33 ps, 1.9%; branch 1 at q = (0, 1/15, 1/7), ×4, 5 cm⁻¹, 1.0 km/s, 59 ps, 1.2%; branch 3 at q = (0, 0, 1/7), ×2, 14 cm⁻¹, 2.6 km/s, 14 ps, 1.1%; branch 1 at q = (0, 2/15, 1/7), ×4, 9 cm⁻¹, 1.7 km/s, 23 ps, 1.1%; branch 2 at q = (0, 2/15, 1/7), ×4, 13 cm⁻¹, 2.6 km/s, 9.3 ps, 1.0%; branch 2 at q = (1/3, 0, 0), ×2, 5 cm⁻¹, 0.84 km/s, 100 ps, 1.0%; branch 3 at q = (0, 1/15, 0), ×2, 13 cm⁻¹, 2.6 km/s, 13 ps, 0.9%. The modes nearest Γ also stand for the longer waves that the mesh misses, so their shares, and those of the lowest frequencies, depend on the mesh. The four-phonon rates are sampled at random, so the lifetime and share of a mode that is scattered mostly that way can be far off.", "It would be 15% higher without four-phonon scattering, the same with one isotope of each element, and the same by relaxation times, which treat every collision as resisting the flow. Tunnelling between modes gives 32% of it, or 0.24 W/(m K), which is left out of the shares of the heat above. Our own correction for the longest sound waves, which phono3py's mesh samples poorly, gives 5% of the conductivity. In grains of 100 nm, whose walls scatter every phonon, it is 0.69 W/(m K), or 91% as much. That includes 0.24 W/(m K) of tunnelling, which was calculated again with the walls' scattering added to the modes' widths. Of the heat in those grains, tunnelling aside, half is carried below 24 cm⁻¹ and nine tenths below 68, and the lowest three branches carry 62%. With tunnelling, the conductivity within such a grain is 0.66 W/(m K) along a, 0.71 along b and 0.70 along c. Tunnelling isn't calculated again for the mean values without four-phonon scattering and with one isotope of each element, but is held at 0.24 W/(m K).", "By the fitted force constants, the lowest optical mode at Γ is 19 cm⁻¹, moving the atoms mostly along c, with 56% of its kinetic energy on Tl (56% on Tl2), 23% on Rb and 21% on Cl (10% on Cl1 and 10% on Cl2); and the lowest mode of the waves that double the cell, at the zone-boundary point q = (1, 0, 0), is 11 cm⁻¹, moving the atoms mostly along b, with 59% of its kinetic energy on Tl (31% on Tl1 and 29% on Tl2), 21% on Cl and 14% on Rb. Under 40 cm⁻¹ the fit can be off by tens of cm⁻¹, and can hide a weak instability. A mode can be low because its atoms are heavy, so these shares needn't show which atom is held most loosely.", "At 300 K its phonons are strongly damped. Heat then also shifts their frequencies, which is left out, and can change the value by a third or more.", "A separate calculation of its harmonic spectrum, by frozen waves, found no imaginary mode at its own wavevectors."]}, "run_times": {"this_property": ["Drawing of randomly displaced supercells: 1 s on 4 vCPUs (AMD EPYC).", "r²SCAN+rVV10 single point, 48 runs: from 20 s (36 atoms, 2 k-points) to 43 s (36 atoms, 4 k-points) on 4 vCPUs (Intel Xeon), summing to 25 min.", "r²SCAN+rVV10 single point, 74 runs: from 7 s (36 atoms, 6 k-points) to 29 s (60 atoms, 4 k-points) on 16 vCPUs (Intel Xeon), summing to 18 min.", "r²SCAN DFPT permittivity and Born charges with their ground state (12 atoms, 24 k-points, further k-points of its own for the field's response): 16 s on 16 vCPUs (Intel Xeon).", "phono3py and FourPhonon, phonon Boltzmann transport with three-phonon scattering and randomly sampled four-phonon processes, after a fit of force constants to given forces (12 atoms, 630 three-phonon q-points): 4.8 min on 16 vCPUs (AMD EPYC).", "Together these used 7.8 vCPU-hours."]}}